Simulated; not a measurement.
{"formula": "Nb4Fe2In5", "space_group": "P2/m", "property": "electric field gradients and quadrupole couplings", "method": {"name": "r²SCAN", "program": "dft", "known_error": "In our tests on 74 crystals, none a known magnet or with a U, 83 quadrupole couplings lay typically 10% from the measured ones, but small ones can be far off, and in four salts with nearly degenerate d orbitals Fe's Mössbauer splittings were mostly 1.6 to 3 times too large."}, "notes": ["The gradients are for atoms at rest. Vzz is the tensor's principal value of largest size. A coupling is the size of eQVzz/h, for the isotope's tabulated quadrupole moment Q (Stone, IAEA, INDC(NDS)-0833, 2021). A site's number counts its element's sites in the structure's order.", "Spin–orbit coupling is left out, which can move the gradients at and beside In. In our tests it moved some heavy elements' by next to nothing, and Bi's in Bi₂Se₃ by over half.", "The gradients are those of the magnetic state, whose order, uneven filling of the orbitals or slight distortion can give a site a gradient or an asymmetry that the structure's symmetry forbids. Where it makes a site's atoms differ, the largest is given. An NQR line leaves out the hyperfine field of that order, which would split it.", "The remaining notes are on the crystal's structure and ground state.", "r²SCAN puts the magnetic metals Cr, Fe and Co too low in energy beside many of their compounds, so one that has been made can seem unstable, most of all where that element is among its competing phases.", "r²SCAN can give a metal moments that are too large, or that the real one lacks, and can choose the wrong order."], "caution": "Some of these results are doubtful; see the notes after them.", "structure": {"cell": {"a": 7.331, "b": 3.123, "c": 9.003, "beta": 94.89}, "sites": [["Nb", "2m", 0.3127, 0, 0.1553], ["Nb", "2m", 0.2952, 0, 0.5613], ["Fe", "2n", 0.4288, 0.5, 0.3669], ["In", "1b", 0, 0.5, 0], ["In", "2n", 0.0411, 0.5, 0.3329], ["In", "2n", 0.3441, 0.5, 0.8597]], "relaxed_in": "r²SCAN", "starting_structure": "a calculated one from the Alexandria database"}, "values": {"sites": {"Nb1": {"Vzz_1e21_V_per_m2": -11.0, "asymmetry": 0.89, "isotope": "93Nb", "quadrupole_coupling_size_MHz": 85.3, "highest_NQR_line_MHz": 13.3}, "Nb2": {"Vzz_1e21_V_per_m2": -9.62, "asymmetry": 0.72, "isotope": "93Nb", "quadrupole_coupling_size_MHz": 74.4, "highest_NQR_line_MHz": 11.9}, "Fe": {"Vzz_1e21_V_per_m2": -3.21, "asymmetry": 0.71}, "In1": {"Vzz_1e21_V_per_m2": -14.7, "asymmetry": 0.85, "Vzz_axis": "at 58° to its shortest bond (to In)", "isotope": "115In", "quadrupole_coupling_size_MHz": 275, "highest_NQR_line_MHz": 43.1}, "In2": {"Vzz_1e21_V_per_m2": -9.69, "asymmetry": 0.39, "Vzz_axis": "at 17° to its shortest bond (to Fe)", "isotope": "115In", "quadrupole_coupling_size_MHz": 181, "highest_NQR_line_MHz": 29.8}, "In3": {"Vzz_1e21_V_per_m2": -9.57, "asymmetry": 0.02, "Vzz_axis": "towards a neighbouring Fe", "isotope": "115In", "quadrupole_coupling_size_MHz": 179, "highest_NQR_line_MHz": 29.8}}}, "ground_state": {"method": "r²SCAN", "program": "dft", "energy_above_hull_meV_per_atom": 75, "magnetic_order": "antiferromagnetic"}, "notes_on_the_results": {"notes": ["By Löwdin's projections, In1's p orbital along the axis of Vzz holds 0.86 electrons, and the two across it 0.66 each on average; In2's p orbital along the axis of Vzz holds 0.86 electrons, and the two across it 0.70 each on average; In3's p orbital along the axis of Vzz holds 0.83 electrons, and the two across it 0.71 each on average. These counts move charge from anions to cations, so they compare only between sites with like neighbours, and to about 0.03 electron. In our tests such counts followed large changes of a gradient, but not always those of about 10%.", "At Nb1, Nb2 and Fe, a coarser mesh of k-points may change the gradient by up to a quarter, or by 0.04 × 10²¹ V/m² where it is small.", "Where the asymmetry is near 1, Vzz's sign and axis say little."]}, "run_times": {"this_property": ["r²SCAN single point with electric field gradients, 2 runs (22 atoms, spin-polarised): 75 s (234 k-points) and 2.2 min (462 k-points) on 16 vCPUs (AMD EPYC).", "r²SCAN single point (22 atoms, 234 k-points, spin-polarised): 1.9 min on 16 vCPUs (AMD EPYC).", "Together these used 85 vCPU-minutes."]}}